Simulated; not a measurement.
{"material": "amorphous SiO₂/largely crystalline HfO₂ with an oxide layer of 75% Nb and 25% Be", "family": "dipole layers between amorphous silica and largely crystalline hafnia", "design": {"dopant": "Nb", "codopant": "Be", "share": 25}, "added_cations_1e14_per_cm2": {"Be": 1.81, "Nb": 5.44}, "method": "Learned potentials made this structure. NEP89 quenched the two films, and PET-MAD relaxed them, and then, with every mass set to 25 u, melted the middle of the stack at 5000 K, held it at 3200 K for 4.5 ps, cooled it to 1400 K in 9 ps and then to 100 K, and relaxed it. r²SCAN at 500 eV (PAW, Γ point, dipole correction) then relaxed it for up to 12 steps, towards 0.12 eV/Å. Atoms tagged 0 stayed where the potentials put them, and those tagged 2 moved as one body. The undoped stacks' and crystalline oxides' values were calculated beforehand in the DFT code, with the same PAW files. A threshold shift is the vacuum step of a blank, which is the same stack with a layer of HfO₂, less this stack's.", "check_against_measurements": "This method missed its check: for six elements, differences between mean shifts were 0.32 V off, where 0.25 was allowed and predicting no change gives 0.44. That supports a large change's direction, and not its size. The other quantities are unchecked. No measured shift was compared for Be. No measured shift was compared for Nb.", "limits": "There is no silicon channel, gate metal or fixed charge, and the layer was put at the interface by hand. The potentials have no explicit long-range electrostatics. PET-MAD's energies favour large dipoles more than r²SCAN's do, so it probably exaggerates differences between layers. The slab's free faces can set its gap. The melt's height is fixed by an assumed volume for each oxide, which the added thickness mostly repeats.", "note": "This is one small glass. Its step scatters from glass to glass by 0.6 to 1.2 V, depending on the layer, so only the mean of many is a prediction. A state's shares are as the DFT code divides it among the atoms, and another division would give other shares.", "zero_of_the_shifts": "The blank only adds HfO₂ to HfO₂, which should shift nothing, yet its vacuum step lies 0.26 ± 0.05 V from that of the stack with no layer, for an unknown cause. So the zero of these shifts is unsure by about that much, and those from the blank were mostly more negative than the measured ones. This layer's mean shift is negative from the blank and positive from the stack with no layer, so the calculation doesn't show which way it moves a threshold.", "threshold_shift_of_all_cells_V": {"mean": -0.161, "standard_error": 0.064, "cells": 128, "mean_from_the_stack_with_no_layer": 0.104}, "r2SCAN": {"vacuum_step_hafnia_less_silica_eV": -0.689, "slab_gap_eV": 2.774, "highest_filled_state_shares": {"O": 0.95, "Si": 0.0, "Hf": 0.05, "Nb": 0.0, "Be": 0.0}, "lowest_empty_state_shares": {"O": 0.33, "Si": 0.02, "Hf": 0.0, "Nb": 0.65, "Be": 0.0}, "threshold_shift_V": -0.904, "largest_force_left_eV_per_angstrom": 0.097, "dopants": {"Be": {"effective_coordination_number": 3.15, "oxygen_bond_angstrom": 1.586, "share_of_its_oxygens_on_Si": 0.43, "share_of_its_oxygens_on_Hf": 0.43}, "Nb": {"effective_coordination_number": 4.52, "oxygen_bond_angstrom": 1.914, "share_of_its_oxygens_on_Si": 0.3, "share_of_its_oxygens_on_Hf": 0.39}}, "Si_O_Si_bridges": 43, "oxygens_on_one_Si": 10, "O_O_bonds": 0}, "structure_from_the_learned_potentials": {"cell_angstrom": [10.5, 10.5, 29.0], "elements": "O O O Si O O Si O O Si Si Si O O Si Si O Si O Si O Si Si Si O O Si O Si O O O Si Si O O Si O O Si O O Si O O O O O O O O O O Si O Si Si O O Si O O O O O O O O Si O O O O O O O Hf Hf Hf Hf Hf Hf O Hf O Hf O O O O Hf O Hf O O O Hf O O Hf O O O O O O Hf Hf O O O O Hf Hf O O O O O O O O O O Hf O O O O O Hf Hf Hf Hf O Hf O Hf O O O O O Hf O O O O O Nb Nb O O O Nb O Be Nb O O O O O O Be O Nb Nb O", "tags": "1001000010000011101111011111001000101000010000101111001100011000011101012112222121111112122211222211221111112121212121112122212122112222121212211111111111111111111111111", "positions_angstrom": [[1.595, 10.286, 12.744], [1.394, 6.51, 7.334], [8.62, 4.161, 5.077], [0.715, 6.838, 10.967], [8.257, 10.079, 8.617], [5.277, 7.773, 5.549], [3.845, 8.242, 6.116], [9.301, 0.424, 6.515], [4.831, 8.103, 10.256], [4.896, 7.31, 8.827], [1.675, 0.043, 8.702], [8.517, 4.153, 8.205], [9.757, 8.275, 7.248], [2.667, 0.768, 7.665], [7.443, 0.624, 9.649], [7.442, 4.713, 11.074], [6.469, 6.005, 10.963], [6.628, 7.547, 6.402], [4.286, 5.856, 9.235], [2.658, 0.399, 11.709], [4.247, 2.275, 9.961], [10.034, 4.209, 12.267], [4.367, 3.67, 6.12], [5.326, 9.387, 11.168], [9.625, 9.81, 13.608], [8.488, 4.868, 12.358], [9.831, 3.662, 15.207], [0.4, 8.018, 12.028], [2.022, 5.938, 5.952], [6.277, 7.185, 7.969], [6.147, 10.264, 10.158], [3.202, 4.806, 5.985], [3.911, 0.792, 6.655], [8.727, 9.536, 7.166], [6.684, 2.062, 9.206], [3.847, 7.892, 7.72], [0.55, 9.129, 13.201], [3.892, 2.138, 5.697], [4.679, 3.568, 7.709], [0.535, 7.675, 8.055], [0.061, 2.708, 6.246], [8.254, 4.072, 15.023], [7.195, 4.681, 5.747], [7.486, 8.92, 6.335], [1.434, 8.998, 8.298], [0.747, 5.16, 5.235], [9.896, 2.827, 11.515], [3.81, 9.864, 5.874], [0.048, 7.142, 9.522], [8.381, 0.805, 10.896], [10.098, 10.029, 16.328], [8.08, 1.886, 13.406], [7.202, 4.192, 7.285], [10.064, 4.243, 5.896], [0.306, 5.38, 11.494], [3.164, 5.402, 10.294], [5.148, 2.332, 8.637], [7.341, 6.294, 5.686], [0.371, 0.977, 8.501], [3.284, 3.131, 10.919], [2.174, 0.097, 10.213], [2.702, 7.331, 5.362], [9.688, 4.899, 7.348], [8.979, 2.593, 8.321], [5.714, 4.137, 5.269], [2.324, 6.701, 10.717], [2.326, 4.036, 9.908], [8.238, 4.691, 9.689], [9.943, 1.676, 7.37], [3.916, 4.564, 11.551], [5.21, 1.019, 7.651], [6.15, 8.582, 12.371], [9.986, 0.937, 23.923], [0.769, 7.551, 17.853], [2.54, 10.329, 16.165], [1.236, 3.33, 21.907], [2.989, 4.747, 22.388], [1.236, 2.085, 23.495], [8.242, 7.329, 23.498], [9.989, 5.834, 18.54], [6.488, 4.748, 22.388], [8.251, 3.123, 19.747], [1.355, 10.028, 18.327], [8.241, 8.359, 19.772], [2.883, 7.242, 19.585], [3.047, 1.109, 17.704], [10.03, 7.205, 20.029], [8.248, 8.579, 21.916], [8.343, 4.58, 18.395], [1.238, 5.858, 22.108], [9.989, 9.993, 22.401], [1.24, 8.579, 21.915], [1.311, 3.247, 19.811], [10.032, 9.787, 20.211], [9.992, 8.626, 23.878], [2.988, 8.628, 23.871], [8.238, 2.082, 23.493], [2.986, 3.38, 23.863], [5.521, 3.038, 14.647], [6.587, 5.853, 18.519], [9.987, 3.378, 23.868], [4.737, 0.609, 22.104], [8.269, 7.008, 18.162], [10.019, 1.998, 20.07], [6.443, 9.814, 20.176], [4.386, 4.557, 18.299], [4.706, 8.569, 19.684], [3.122, 6.165, 17.947], [4.739, 5.862, 22.1], [1.494, 4.756, 18.311], [6.485, 3.379, 23.859], [2.986, 4.372, 20.393], [2.986, 9.996, 22.397], [6.562, 0.552, 18.445], [2.992, 6.185, 23.916], [6.439, 4.541, 20.16], [8.24, 0.606, 22.109], [10.108, 4.526, 20.186], [6.207, 4.762, 16.708], [2.855, 2.896, 16.615], [2.987, 0.939, 23.919], [6.492, 7.308, 20.002], [1.235, 0.607, 22.11], [4.735, 3.335, 21.905], [6.487, 9.996, 22.396], [6.401, 2.008, 19.848], [6.489, 6.185, 23.916], [4.67, 10.132, 18.276], [8.243, 3.33, 21.907], [8.24, 5.858, 22.104], [9.954, 0.63, 18.594], [4.67, 3.235, 19.83], [4.736, 2.085, 23.489], [4.741, 7.332, 23.494], [9.988, 6.183, 23.921], [9.989, 4.745, 22.393], [3.08, 1.971, 19.559], [1.239, 7.33, 23.499], [2.721, 2.027, 11.95], [6.49, 8.627, 23.868], [2.985, 9.608, 20.349], [4.739, 8.584, 21.912], [6.485, 0.939, 23.917], [1.261, 8.52, 19.808], [7.381, 0.313, 15.867], [4.112, 10.186, 11.877], [3.865, 7.096, 13.14], [0.006, 3.914, 13.771], [3.652, 5.271, 15.796], [5.604, 6.758, 12.484], [8.923, 0.466, 15.028], [4.934, 7.12, 18.077], [8.302, 1.798, 18.177], [9.84, 2.042, 15.46], [2.822, 6.612, 14.681], [6.29, 5.659, 13.695], [1.358, 3.502, 17.096], [4.799, 3.666, 16.386], [1.445, 5.853, 14.064], [0.999, 2.113, 17.993], [6.59, 3.503, 11.761], [0.123, 4.316, 16.421], [5.064, 2.072, 17.529], [8.243, 9.833, 18.392], [8.864, 1.779, 11.873], [2.74, 7.574, 16.393], [1.291, 9.029, 16.516], [7.053, 3.483, 13.685], [1.191, 8.458, 14.562]]}, "structure_after_r2SCAN": {"cell_angstrom": [10.5, 10.5, 29.0], "elements": "O O O Si O O Si O O Si Si Si O O Si Si O Si O Si O Si Si Si O O Si O Si O O O Si Si O O Si O O Si O O Si O O O O O O O O O O Si O Si Si O O Si O O O O O O O O Si O O O O O O O Hf Hf Hf Hf Hf Hf O Hf O Hf O O O O Hf O Hf O O O Hf O O Hf O O O O O O Hf Hf O O O O Hf Hf O O O O O O O O O O Hf O O O O O Hf Hf Hf Hf O Hf O Hf O O O O O Hf O O O O O Nb Nb O O O Nb O Be Nb O O O O O O Be O Nb Nb O", "tags": "1001000010000011101111011111001000101000010000101111001100011000011101012112222121111112122211222211221111112121212121112122212122112222121212211111111111111111111111111", "positions_angstrom": [[1.561, 10.383, 12.698], [1.394, 6.51, 7.334], [8.62, 4.161, 5.077], [0.769, 6.885, 10.95], [8.257, 10.079, 8.617], [5.277, 7.773, 5.549], [3.845, 8.242, 6.116], [9.301, 0.424, 6.515], [4.85, 8.127, 10.243], [4.896, 7.31, 8.827], [1.675, 0.043, 8.702], [8.517, 4.153, 8.205], [9.757, 8.275, 7.248], [2.667, 0.768, 7.665], [7.444, 0.643, 9.642], [7.499, 4.768, 11.077], [6.508, 6.048, 10.966], [6.628, 7.547, 6.402], [4.324, 5.848, 9.224], [2.663, 0.442, 11.686], [4.246, 2.272, 9.955], [10.115, 4.238, 12.192], [4.367, 3.67, 6.12], [5.324, 9.422, 11.152], [9.662, 9.804, 13.62], [8.586, 4.942, 12.33], [10.066, 3.752, 15.136], [0.481, 8.041, 12.042], [2.022, 5.938, 5.952], [6.277, 7.185, 7.969], [6.131, 10.299, 10.132], [3.202, 4.806, 5.985], [3.911, 0.792, 6.655], [8.727, 9.536, 7.166], [6.687, 2.084, 9.197], [3.847, 7.892, 7.72], [0.599, 9.179, 13.201], [3.892, 2.138, 5.697], [4.679, 3.568, 7.709], [0.535, 7.675, 8.055], [0.061, 2.708, 6.246], [8.481, 4.187, 14.979], [7.195, 4.681, 5.747], [7.486, 8.92, 6.335], [1.434, 8.998, 8.298], [0.747, 5.16, 5.235], [9.898, 2.881, 11.416], [3.81, 9.864, 5.874], [0.046, 7.174, 9.529], [8.369, 0.831, 10.899], [10.322, 10.187, 16.201], [8.234, 1.953, 13.412], [7.202, 4.192, 7.285], [10.064, 4.243, 5.896], [0.405, 5.412, 11.456], [3.18, 5.417, 10.265], [5.148, 2.332, 8.637], [7.341, 6.294, 5.686], [0.371, 0.977, 8.501], [3.274, 3.152, 10.879], [2.201, 0.096, 10.195], [2.702, 7.331, 5.362], [9.688, 4.899, 7.348], [8.979, 2.593, 8.321], [5.714, 4.137, 5.269], [2.365, 6.748, 10.638], [2.337, 4.061, 9.847], [8.26, 4.725, 9.674], [9.943, 1.676, 7.37], [3.908, 4.562, 11.519], [5.21, 1.019, 7.651], [6.184, 8.669, 12.351], [10.249, 1.404, 23.876], [1.022, 7.96, 17.862], [2.761, 10.711, 16.111], [1.5, 3.797, 21.86], [3.252, 5.214, 22.341], [1.5, 2.552, 23.448], [8.505, 7.796, 23.451], [10.248, 6.309, 18.569], [6.752, 5.216, 22.34], [8.491, 3.579, 19.702], [1.596, 10.434, 18.264], [8.495, 8.827, 19.742], [3.138, 7.693, 19.546], [3.31, 1.479, 17.686], [10.272, 7.667, 20.042], [8.511, 9.046, 21.868], [8.621, 5.038, 18.352], [1.501, 6.325, 22.06], [10.252, 10.461, 22.354], [1.503, 9.046, 21.867], [1.578, 3.7, 19.766], [10.308, 10.251, 20.176], [10.255, 9.093, 23.83], [3.251, 9.095, 23.824], [8.501, 2.55, 23.446], [3.249, 3.847, 23.816], [5.73, 3.252, 14.707], [6.866, 6.313, 18.466], [10.25, 3.846, 23.821], [5.0, 1.076, 22.057], [8.537, 7.473, 18.138], [10.263, 2.46, 20.042], [6.704, 10.26, 20.12], [4.593, 4.943, 18.244], [4.964, 8.999, 19.643], [3.362, 6.574, 17.936], [5.003, 6.329, 22.052], [1.696, 5.169, 18.215], [6.748, 3.846, 23.812], [3.235, 4.841, 20.326], [3.249, 10.463, 22.35], [6.83, 0.992, 18.388], [3.256, 6.652, 23.869], [6.689, 4.994, 20.089], [8.503, 1.073, 22.061], [10.378, 4.984, 20.16], [6.43, 5.18, 16.672], [3.107, 3.247, 16.591], [3.25, 1.406, 23.872], [6.753, 7.757, 19.955], [1.499, 1.074, 22.063], [4.998, 3.802, 21.857], [6.75, 10.464, 22.349], [6.66, 2.452, 19.804], [6.752, 6.652, 23.868], [4.935, 10.54, 18.22], [8.507, 3.797, 21.859], [8.503, 6.326, 22.057], [10.212, 1.107, 18.582], [4.93, 3.662, 19.788], [4.999, 2.552, 23.442], [5.004, 7.799, 23.447], [10.252, 6.651, 23.873], [10.252, 5.212, 22.345], [3.334, 2.413, 19.52], [1.503, 7.798, 23.452], [2.702, 2.066, 11.916], [6.754, 9.094, 23.821], [3.246, 10.074, 20.287], [5.002, 9.051, 21.865], [6.748, 1.406, 23.87], [1.526, 8.975, 19.783], [7.571, 0.536, 15.934], [4.107, 10.212, 11.872], [3.924, 7.062, 13.051], [0.175, 3.915, 13.652], [3.827, 5.624, 15.762], [5.704, 6.833, 12.501], [9.054, 0.611, 14.982], [5.178, 7.523, 18.05], [8.558, 2.254, 18.138], [10.026, 2.144, 15.45], [2.84, 6.869, 14.642], [6.459, 5.784, 13.71], [1.611, 3.834, 17.031], [5.003, 4.083, 16.38], [1.475, 5.987, 14.17], [1.26, 2.5, 17.982], [6.687, 3.557, 11.794], [0.394, 4.463, 16.267], [5.319, 2.487, 17.521], [8.528, 10.288, 18.362], [8.894, 1.825, 11.84], [2.955, 7.912, 16.346], [1.546, 9.385, 16.482], [7.231, 3.602, 13.702], [1.397, 8.599, 14.525]]}, "run_times": ["melt and quench of 2 cells with the learned potential PET-MAD, 64 runs (169 atoms): 3,645 to 6,798 s each on 4 vCPUs (AMD EPYC).", "r²SCAN relaxation, 128 runs (169 atoms): 113 to 1,267 s each on 16 vCPUs (AMD EPYC, Intel Xeon).", "HSE06 single point, 4 runs (169 atoms): 490 to 841 s each on 16 vCPUs (AMD EPYC, Intel Xeon)."]}